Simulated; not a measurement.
{"formula": "SrPd4As2", "space_group": "Cmmm", "property": "plasma frequency and Fermi velocity", "method": {"name": "r²SCAN", "program": "The DFT code and BoltzTraP2 26.3.1", "known_error": "In our tests on 28 metals, its plasma frequencies missed the measured ones by 13% in the median and were mostly too high, most of all in the magnets Fe and FeSn, at 1.7 and 2.6 times the measured."}, "notes": ["BoltzTraP2 interpolated the bands from 650 irreducible k-points. The sums over the Fermi surface are at 300 K, without spin–orbit coupling. The plasma frequency is Drude's, unscreened. All electrons are taken to have one mean free path λ, which isn't calculated. Correlations that make electrons heavier are left out."], "caution": "The crystal's structure or ground state is in some doubt; see the notes after the results.", "values": {"plasma_frequency_eV": 4.15, "rms_fermi_velocity_1e5_m_per_s": 5.54, "resistivity_times_mean_free_path_1e-16_ohm_m2": 16.6, "lowest_plasma_frequency_eV": 4.05, "highest_plasma_frequency_eV": 4.33, "resistivity_times_mean_free_path_along_best_axis_1e-16_ohm_m2": 15.2, "resistivity_times_mean_free_path_along_worst_axis_1e-16_ohm_m2": 19.5}, "structure": {"cell": {"a": 4.409, "b": 13.342, "c": 4.432}, "sites": [["Sr", "2a", 0, 0, 0], ["Pd", "4i", 0, 0.3177, 0], ["Pd", "4j", 0, 0.1839, 0.5], ["As", "4j", 0, 0.3977, 0.5]], "relaxed_in": "r²SCAN", "starting_structure": "a calculated one from the Alexandria database"}, "ground_state": {"method": "r²SCAN", "program": "dft", "energy_above_hull_meV_per_atom": 32, "magnetic_order": "none"}, "notes_on_the_results": {"notes": ["The plasma frequency is 4.33 eV along a, 4.07 along b and 4.05 along c, with a root mean square of 4.15. On their own k-mesh, these sums have 0.40 states per eV and atom at the Fermi level.", "The resistivity times λ is 15.2 × 10⁻¹⁶ Ω m² along c, 15.6 along a and 19.5 along b, with a harmonic mean of 16.6.", "The remaining notes are on the crystal's structure and ground state.", "The crystal lies 32 meV per atom above another structure of this formula, one from Alexandria in space group P4_2/mnm."]}, "run_times": {"this_property": ["r²SCAN single point with band energies (7 atoms, 324 k-points, bands at 116 k-points): 32 s on 4 vCPUs (Intel Xeon).", "r²SCAN single point with band energies, 4 runs (7 atoms, 324 k-points): from 9 s (bands at 264 k-points) to 20 s (bands at 320 k-points) on 16 vCPUs (Intel Xeon), summing to 61 s.", "BoltzTraP2, band interpolation and Boltzmann transport, 3 runs (7 atoms, 4 bands): from 7 s (116 irreducible k-points) to 7 s (650 irreducible k-points) on 4 vCPUs, summing to 21 s.", "Together these used 20 vCPU-minutes."]}}